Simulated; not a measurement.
{"formula": "PtO2", "space_group": "P-3m1", "property": "dielectric response", "method": {"name": "r²SCAN perturbation theory for the field, and r²SCAN+rVV10 finite displacements for the vibrations, at 0 K", "program": "dft", "known_error": "In our tests against measurements, in r²SCAN, electronic permittivities over 5, in transition metals' compounds, were typically 16% too high (12 crystals), and static ones under 20 in those compounds were 13% off (10, mostly measured at room temperature)."}, "notes": ["The indices and the reflectance, at normal incidence, hold well below the gap and above the vibrations, and the polarisability is by Clausius and Mossotti's relation. A single permittivity is a mean over directions, and the single index and the reflectance follow from the mean electronic permittivity. The principal indices are listed lowest first, and the birefringence is their spread.", "Tensors have x along a and y in the plane of a and b, and a Born tensor is that of the atom at its site's listed position, with a row for each direction of the field.", "The listed frequencies are harmonic, at Γ and transverse, with each degenerate set given once. Stability away from Γ wasn't calculated.", "The values leave out spin–orbit coupling.", "The remaining notes are on the crystal's structure and ground state.", "A real form can lie above another if it is made at high pressure or temperature. DFT can also misrank two forms, as r²SCAN puts rutile above anatase, and hcp Co above bcc.", "In our tests on compounds of Rh, Ir, Pd, Pt or Au with oxygen or a halogen, the gap in r²SCAN+rVV10 was typically 30 to 50% narrower than HSE06's, which may itself be too wide."], "values": {"static_permittivity": 10.3, "electronic_permittivity": 7.96, "ionic_permittivity": 2.35, "refractive_index": 2.82, "principal_refractive_indices": [1.944, 3.17, 3.17], "birefringence": 1.227, "reflectance_below_the_gap": 0.227, "electronic_polarisability_Å3_per_formula_unit": 5.67, "static_permittivity_tensor": [[13.5, 0, 0], [0, 13.5, 0], [0, 0, 3.92]], "electronic_permittivity_tensor": [[10.0, 0, 0], [0, 10.0, 0], [0, 0, 3.78]], "born_charges_e": [{"site": "Pt", "mean": 3.35, "tensor": [[4.55, 0, 0], [0, 4.55, 0], [0, 0, 0.95]]}, {"site": "O", "mean": -1.68, "tensor": [[-2.27, 0, 0], [0, -2.27, 0], [0, 0, -0.48]]}], "infrared_active_frequencies_cm-1": [562, 578], "permittivity_that_each_adds": [2.3, 0.05], "other_optical_frequencies_cm-1": [525, 567], "highest_polar_longitudinal_frequency_cm-1": 651}, "measured": ["Measured: highest zone-centre phonon 560 cm⁻¹ (α, Eg, highest of Raman-active modes only, Raman scattering)."], "structure": {"cell": {"a": 3.122, "c": 4.024}, "sites": [["Pt", "1a", 0, 0, 0], ["O", "2d", "1/3", "2/3", 0.2308]], "relaxed_in": "r²SCAN+rVV10", "starting_structure": "a calculated one from the Materials Project"}, "ground_state": {"method": "r²SCAN+rVV10", "program": "dft", "energy_above_hull_meV_per_atom": 69, "magnetic_order": "none"}, "notes_on_the_results": {"notes": ["Of the 2.35 that the ions add to the mean permittivity, 2.30 comes from the vibration at 562 cm⁻¹ (kinetic energy 86% O and 14% Pt). The polar vibrations' mean frequency, weighted by what each adds and taken over inverse squares, is 562 cm⁻¹.", "The lowest optical vibration's kinetic energy is 100% O, and the highest one's 86% O and 14% Pt.", "The structure's symmetry forbids piezoelectricity.", "The remaining notes are on the crystal's structure and ground state.", "The crystal lies 69 meV per atom above another structure of this formula, a measured one (COD 1530633) in space group Pnnm."]}, "run_times": {"this_property": ["r²SCAN+rVV10 finite-difference Γ-point phonons with their ground state (3 atoms, 525 k-points): 12 s on 4 vCPUs (Intel Xeon).", "r²SCAN DFPT permittivity and Born charges with their ground state (3 atoms, 525 k-points, further k-points of its own for the field's response): 11 s on 4 vCPUs (AMD EPYC).", "Together these used 92 vCPU-seconds."]}}